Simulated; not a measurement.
{"material": "amorphous Al₅₂B₄₈ oxynitride with 49% N", "family": "silicate glasses and oxynitrides", "design": {"base": "Al", "second": "B", "second_percent": 48, "third": null, "third_percent": 0, "fourth": null, "fourth_percent": 0, "nitrogen": 49}, "nominal_atomic_percent": {"Al": 23.58, "B": 21.77, "N": 26.78, "O": 27.87}, "method": "One cell of this glass, which learned potentials quenched from the melt and DFT then relaxed. One cell's values scatter about the glass's. Springs kept the hot anions from pairing. So fast a quench leaves more disorder than a real glass has, and the composition may really crystallise or unmix. VASP then calculated the cells in r²SCAN+rVV10 at one k-point, without spin. A cell counts as relaxed if no force is over 0.15 eV/Å. A learned potential proposes how the ions follow a strain or a field, and directions in which it slides are pinned. That can leave one cell's modulus a fifth too high. The moduli are Voigt's averages, an upper bound. Neighbours are counted within 1.32 times the cation's usual distance to its three nearest anions, and their means are over the cations. The mean bond length averages each kind of bond's median. The formation energy is from the elements' crystals and molecules, whose runs had their own cutoff and k-meshes, with no correction. The electrons' responses are plain r²SCAN's. The spectrum is of independent electrons on a finer mesh, with the empty bands raised by HSE06's shift. Tauc's line is fitted where α is 30,000 to 200,000 per cm, and no gap is given where it ends well below the cells' lowest transitions. The index is at 633 nm, from ε∞ in a finite field, with that spectrum's dispersion.", "check_against_measurements": {"summary": "Against measurements on dense films and bulk glasses of oxides and oxynitrides, this method's mean error, and its root-mean-square error in a change, were: density 1% low and 5% (45 cases); Young's modulus 18% low and 21% (29 cases); index 1% high and 3% (34 cases); dielectric constant κ 3% low and 37% (76 cases); Tauc gap 13% low and 23% (31 cases, and 1 with no value). Over amorphous materials of all sorts, they were 1% high and 2% for 50 bond lengths, and 1% high and 13% for 53 coordination numbers. No formation energy or thermal conductivity was compared.", "properties": {"density": {"bar": "met", "least_change_taken_as_resolved": "12%"}, "Young's modulus": {"bar": "missed, with an error in a change of 21% (23% among films), against a bar of 11% and 64% for predicting no change", "least_change_taken_as_resolved": "26%"}, "refractive index": {"bar": "missed, with an error in a change of 4.1% among films, against a bar of 3.5% and 19% for predicting no change", "least_change_taken_as_resolved": "7%"}, "dielectric constant κ": {"bar": "missed, with an error in a change of 37% (45% among films), against a bar of 15% and 90% for predicting no change", "least_change_taken_as_resolved": "45%"}, "Tauc gap": {"bar": "missed, with an error in a change of 23%, against a bar of 9% and 39% for predicting no change", "least_change_taken_as_resolved": "26%"}, "mean bond length": {"bar": "missed, with an error in a change of 2.7% among films, against a bar of 2% and 22% for predicting no change", "least_change_taken_as_resolved": "4%"}, "mean coordination number": {"bar": "missed, with an error in a change of 13% (15% among films), against a bar of 10% and 69% for predicting no change", "least_change_taken_as_resolved": "17%"}}}, "atoms_in_the_cell": {"Al": 23, "B": 21, "N": 26, "O": 27}, "density_g_per_cm3": 2.596, "youngs_modulus_gpa": 147.847, "mean_coordination": 3.75, "mean_bond_length_angstrom": 1.702, "formation_energy_ev_per_atom": -1.969, "bulk_modulus_gpa": 114.859, "shear_modulus_gpa": 57.507, "failures": [], "structure_from_the_learned_potential": {"cubic_cell_side_angstrom": 10.195, "positions_angstrom": {"Al": [[4.348, 4.999, 4.197], [5.307, 2.991, 5.853], [7.542, 4.307, 5.185], [6.811, 4.433, 1.845], [8.42, 6.941, 2.572], [4.264, 4.701, 8.051], [7.524, 8.306, 5.36], [7.665, 2.352, 3.426], [6.579, 8.125, 8.483], [2.314, 9.579, 4.08], [1.129, 6.5, 1.824], [5.438, 1.174, 1.321], [9.269, 6.102, 7.471], [7.68, 0.689, 9.174], [9.433, 8.222, 10.07], [3.419, 9.221, 8.742], [3.639, 5.091, 1.172], [0.429, 1.842, 3.638], [4.978, 8.864, 6.02], [9.796, 1.068, 1.073], [5.199, 1.026, 8.308], [9.493, 5.46, 0.176], [7.422, 0.835, 6.082]], "B": [[6.912, 7.243, 0.828], [3.244, 2.071, 3.983], [1.098, 2.824, 9.874], [1.499, 3.795, 2.835], [5.714, 6.068, 6.249], [3.123, 2.29, 8.265], [2.844, 7.289, 5.305], [10.005, 10.189, 5.584], [4.145, 9.275, 1.669], [3.358, 0.659, 0.075], [0.865, 4.037, 8.38], [2.392, 1.997, 1.623], [0.677, 9.276, 2.138], [8.773, 8.806, 7.454], [5.095, 3.215, 2.947], [1.877, 5.558, 6.805], [9.389, 4.554, 3.014], [10.117, 8.225, 4.043], [8.825, 3.194, 10.04], [1.256, 7.883, 7.223], [3.345, 7.284, 2.915]], "N": [[5.713, 4.846, 5.465], [2.215, 2.504, 3.031], [8.753, 7.832, 4.111], [8.841, 9.846, 6.326], [8.302, 9.174, 8.84], [3.324, 0.957, 8.838], [4.907, 4.546, 2.413], [0.722, 5.123, 7.527], [4.405, 2.727, 7.544], [7.094, 2.418, 5.238], [9.634, 5.655, 2.104], [1.17, 2.075, 0.86], [4.328, 3.007, 4.241], [3.316, 6.527, 4.148], [7.994, 4.238, 3.355], [6.191, 2.481, 2.335], [1.903, 3.017, 8.661], [3.484, 9.453, 0.392], [8.69, 1.814, 10.062], [1.882, 6.925, 6.273], [5.067, 9.189, 7.829], [0.029, 9.51, 0.942], [10.152, 3.817, 9.603], [0.869, 8.011, 2.935], [3.648, 1.658, 1.108], [0.264, 3.743, 3.495]], "O": [[5.336, 9.772, 2.026], [0.514, 6.872, 0.197], [5.85, 7.303, 5.547], [5.436, 6.05, 7.575], [3.066, 4.899, 6.745], [0.584, 9.125, 5.002], [6.822, 6.285, 1.859], [6.381, 9.731, 5.321], [6.029, 0.893, 9.902], [9.06, 1.466, 2.765], [1.958, 8.678, 8.01], [3.145, 6.756, 1.663], [3.302, 8.64, 5.37], [8.408, 5.273, 6.249], [3.976, 4.855, 9.734], [3.498, 8.68, 2.858], [8.082, 7.956, 1.111], [7.986, 4.17, 0.417], [7.733, 7.788, 7.055], [6.87, 1.221, 7.669], [10.043, 7.823, 7.361], [1.192, 0.187, 2.899], [1.975, 4.736, 1.938], [0.174, 1.245, 5.265], [8.658, 6.376, 9.114], [6.089, 7.419, 10.014], [3.211, 0.856, 4.531]]}}, "structure_relaxed_by_dft": {"cubic_cell_side_angstrom": 10.169, "positions_angstrom": {"Al": [[4.327, 4.972, 4.177], [5.315, 2.98, 5.834], [7.529, 4.29, 5.162], [6.779, 4.415, 1.838], [8.395, 6.926, 2.582], [4.242, 4.689, 8.0], [7.512, 8.288, 5.356], [7.644, 2.34, 3.414], [6.552, 8.088, 8.464], [2.316, 9.577, 4.099], [1.129, 6.485, 1.801], [5.439, 1.144, 1.329], [9.229, 6.091, 7.454], [7.655, 0.685, 9.159], [9.406, 8.203, 10.05], [3.404, 9.193, 8.705], [3.618, 5.094, 1.149], [0.434, 1.851, 3.636], [4.973, 8.847, 5.991], [9.784, 1.059, 1.086], [5.184, 1.01, 8.281], [9.455, 5.449, 0.175], [7.416, 0.842, 6.063]], "B": [[6.872, 7.235, 0.85], [3.229, 2.082, 4.01], [1.103, 2.809, 9.849], [1.498, 3.802, 2.836], [5.711, 6.055, 6.215], [3.122, 2.285, 8.24], [2.846, 7.262, 5.288], [9.993, 0.0, 5.588], [4.142, 9.223, 1.647], [3.347, 0.64, 0.08], [0.867, 4.04, 8.36], [2.398, 1.988, 1.633], [0.685, 9.248, 2.143], [8.755, 8.78, 7.442], [5.069, 3.201, 2.915], [1.855, 5.538, 6.773], [9.363, 4.55, 3.008], [10.117, 8.184, 4.059], [8.794, 3.185, 10.014], [1.248, 7.868, 7.174], [3.333, 7.281, 2.907]], "N": [[5.71, 4.836, 5.436], [2.217, 2.51, 3.036], [8.754, 7.797, 4.13], [8.823, 9.814, 6.31], [8.283, 9.149, 8.826], [3.314, 0.953, 8.814], [4.873, 4.526, 2.383], [0.705, 5.119, 7.504], [4.412, 2.72, 7.521], [7.085, 2.418, 5.218], [9.605, 5.642, 2.084], [1.176, 2.066, 0.863], [4.329, 2.999, 4.231], [3.313, 6.506, 4.127], [7.971, 4.226, 3.338], [6.177, 2.476, 2.324], [1.896, 3.016, 8.639], [3.48, 9.405, 0.376], [8.68, 1.808, 10.042], [1.868, 6.899, 6.239], [5.057, 9.17, 7.803], [0.035, 9.478, 0.949], [10.128, 3.813, 9.586], [0.876, 7.975, 2.938], [3.644, 1.611, 1.133], [0.268, 3.756, 3.511]], "O": [[5.357, 9.689, 1.992], [0.513, 6.859, 0.176], [5.842, 7.292, 5.512], [5.413, 6.043, 7.544], [3.044, 4.865, 6.696], [0.616, 9.104, 5.014], [6.785, 6.277, 1.891], [6.372, 9.721, 5.3], [6.016, 0.9, 9.877], [9.04, 1.466, 2.765], [1.943, 8.686, 7.95], [3.142, 6.759, 1.646], [3.307, 8.614, 5.358], [8.374, 5.243, 6.247], [3.915, 4.872, 9.673], [3.475, 8.684, 2.854], [8.06, 7.934, 1.119], [7.949, 4.163, 0.418], [7.698, 7.761, 7.047], [6.861, 1.218, 7.65], [10.008, 7.794, 7.33], [1.19, 0.196, 2.905], [1.96, 4.737, 1.914], [0.177, 1.255, 5.264], [8.612, 6.353, 9.093], [6.052, 7.41, 10.004], [3.184, 0.877, 4.594]]}}, "run_times": ["melt and quench on the learned potential PET-MAD-S 1.6 (with VASP's single points, to correct its pressure), 6 runs (97 atoms): 5,882 to 7,537 s each on 4 vCPUs (AMD EPYC).", "r²SCAN+rVV10 relaxation in VASP, 6 runs (97 atoms): 179 to 412 s each on 16 vCPUs (AMD EPYC, Intel Xeon).", "r²SCAN response to a field in VASP, 4 runs (97 atoms): 398 to 866 s each on 16 vCPUs (AMD EPYC, Intel Xeon).", "r²SCAN+rVV10 force constants in VASP, 4 runs (97 atoms): 290 to 599 s each on 16 vCPUs (AMD EPYC, Intel Xeon).", "r²SCAN+rVV10 elastic constants in VASP, 6 runs (97 atoms): 483 to 672 s each on 16 vCPUs (AMD EPYC, Intel Xeon).", "HSE06 levels in VASP, 4 runs (97 atoms): 75 to 105 s each on 16 vCPUs (AMD EPYC, Intel Xeon).", "r²SCAN optical spectrum in VASP, 4 runs (97 atoms): 196 to 360 s each on 16 vCPUs (AMD EPYC, Intel Xeon)."]}